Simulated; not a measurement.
{"formula": "RaRe2O8", "space_group": "P-3m1", "property": "relaxed structure and formation energy", "method": {"name": "r²SCAN+rVV10", "program": "our DFT code", "known_error": "On layered crystals in our tests, it missed measured formation enthalpies by 0.08 eV per atom and volumes by 1.9% on average."}, "notes": ["The values with spin–orbit coupling rest on a further run, with no atom moved. All the others leave it out. In our tests on six compounds, our DFT code and VASP differed by 0.01 eV per atom on average in the coupling's effect on the formation energy.", "The hull is built from a list of measured and predicted phases of these elements, in the same method. Most of those were relaxed by a learned potential and then loosely by DFT, which in a few left the potential's cell as it was.", "In our tests the cohesive energies of 22 transition metals missed by 0.4 eV per atom on average, and a compound carries its elements' errors in proportion.", "A label such as O1 counts that element's sites, in the structure's order.", "The formation energy is relative to bcc Ra, hcp Re and O₂ molecules.", "Our list of phases has no other structure of this formula, so none was compared.", "Nearly all the compounds of Ra from which the hull is built are copies of like elements' compounds, so a missing competing phase is likelier than usual.", "Radium has no stable isotope, so this crystal is radioactive.", "The gap in r²SCAN+rVV10 is typically 20 to 30% too narrow, by our tests."], "caution": "Some of these results are doubtful; see the notes after them.", "values": {"formation_energy_eV_per_atom": -2.142, "energy_above_hull_meV_per_atom": 0, "cohesive_energy_eV_per_atom": 5.82, "band_gap_eV": 4.42, "gap_is_direct": false, "least_direct_gap_eV": 4.46, "density_g_per_cm3": 6.03, "volume_Å3_per_atom": 18.19, "magnetic_order": "none", "formation_energy_with_spin_orbit_eV_per_atom": -2.128, "band_gap_with_spin_orbit_eV": 4.39, "least_direct_gap_with_spin_orbit_eV": 4.41, "dimensions_of_bonding": 2, "is_polar": false, "nearest_neighbours_Å": {"Re–O": 1.72, "Ra–O": 2.74}, "neighbours": {"Ra": "6 O at 2.74 Å [RaO₆ octahedron, angles 85 to 95°]", "Re": "4 O (1 at 1.72 and 3 at 1.73 Å) [ReO₄ tetrahedron]", "O1": "1 Re at 1.72 Å", "O2": "1 Re at 1.73 Å and 1 Ra at 2.74 Å"}, "lowest_mixture_of_other_formulas": [{"formula": "Re2O7", "space_group": "P2_12_12_1", "share_of_atoms": 0.491, "formation_energy_eV_per_atom": -1.647, "structure_is_from": "the Materials Project"}, {"formula": "Ra5Re3O16", "space_group": "P6_3cm", "share_of_atoms": 0.436, "formation_energy_eV_per_atom": -2.454, "structure_is_by_analogy": true}, {"formula": "ReO3", "space_group": "Im-3", "share_of_atoms": 0.073, "formation_energy_eV_per_atom": -1.776, "structure_is_from": "the Materials Project"}], "energy_above_that_mixture_meV_per_atom": -134}, "structure": {"cell": {"a": 6.888, "c": 4.87}, "sites": [["Ra", "1a", 0, 0, 0], ["Re", "2d", "1/3", "2/3", 0.4082], ["O", "2d", "1/3", "2/3", 0.7603], ["O", "6i", 0.1954, 0.8046, 0.2973]], "relaxed_in": "r²SCAN+rVV10", "before_relaxation": {"source": "a guess, made by putting other elements into another crystal's structure, with its cell estimated from like compounds, by learned potentials and a fit to DFT's volumes", "space_group": "P-3m1", "cell": {"a": 6.411, "c": 5.783}, "sites": [["Ra", "1a", 0, 0, 0], ["Re", "2d", "1/3", "2/3", 0.4094], ["O", "2d", "1/3", "2/3", 0.7078], ["O", "6i", 0.186, 0.814, 0.3116]]}}, "notes_on_the_results": {"notes": ["DFT reaches this structure both by itself and after a learned potential has taken the relaxation's first steps. No distortion of lower symmetry was looked for, except any that an order of spins or orbitals brings, so the crystal may be unstable against one.", "The crystal's relaxation moved far from the starting structure.", "Through its 6 O, Ra shares corners with 6 Re. Through its 4 O, Re shares corners with 3 Ra.", "The strongest bonds, judged by their lengths, form layers, and the shortest contact between those is O–O at 3.05 Å.", "No moments survive from a start with parallel spins.", "The band gap is indirect, from a point near k = (0.38, 0.23, 0.5) to A. The least direct gap lies at A. Here k is in the reciprocal axes of the conventional cell."]}, "run_times": {"relaxation_and_ground_state": ["The learned potential PET-MAD, first guess at the structure, which DFT may not use (11 atoms): 11 s on 4 vCPUs (Intel Xeon).", "Our DFT code, r²SCAN+rVV10 single point, 4 runs (11 atoms): from 7 s (36 k-points) to 26 s (48 k-points, spin-polarised) on 4 vCPUs (AMD EPYC), summing to 65 s.", "Our DFT code, r²SCAN+rVV10 relaxation, 3 runs (11 atoms): from 51 s (60 k-points, 8 steps) to 77 s (36 k-points, 12 steps) on 4 vCPUs, summing to 3.2 min.", "Our DFT code, r²SCAN+rVV10 single point with band energies, 3 runs (11 atoms, 60 k-points): from 9 s (bands at 13 k-points) to 14 s (bands at 51 k-points) on 4 vCPUs (AMD EPYC), summing to 34 s.", "Our DFT code, r²SCAN+rVV10+SOC single point with band energies (11 atoms, 36 k-points, bands at 10 k-points): 28 s on 16 vCPUs (Intel Xeon).", "Together these used 28 vCPU-minutes."]}}